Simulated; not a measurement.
{"formula": "Bi2SbAs", "space_group": "R3m", "property": "one free layer's structure and bands, and the energy to peel it off the crystal", "method": {"name": "r²SCAN+rVV10", "program": "dft", "known_error": "In our tests its exfoliation energies lay within the wide scatter of measurements for three crystals and 35% under the one measurement for a fourth, the gaps of 11 monolayers were on average a fifth narrower than tunnelling spectra give on a substrate (which itself narrows them), and the ionisation energies of three dichalcogenides were within 0.15 eV of the usual values on a substrate, so that with the narrow gaps their affinities came out 0.4 to 0.6 eV too large, while wide-gap BN's ionisation energy was 1.5 eV too small."}, "notes": ["A layer's two faces differ, and the crystal's layers all point one way, so the free layer's energy includes that of the field across it, which the crystal lacks.", "The layer is polar, so its ionisation energies and affinities are for its lower face and then its upper one, by the heights in its structure.", "The layer's values leave out spin–orbit coupling, which can narrow a gap by up to about 1 eV, and move its edges, where they have Bi or Sb states.", "The layer was relaxed with about 14 Å of vacuum between its images, keeping its symmetry, and wasn't tested for distortions or unstable vibrations. Its cell is converged to about 0.3% by its stress, with any steps made between relaxations in fixed cells.", "The space group and the ground state are the bulk crystal's, as are the sizes of the errors in the later notes, though their warnings about the method hold for the layer too."], "caution": "Some of these results are doubtful; see the notes after them.", "structure": {"free_layer": {"layer_group_in_its_standard_setting": "p3m1", "cell": {"a": 4.162, "b": 4.162, "gamma": 120.0}, "columns": ["element", "x", "y", "height_Å"], "atoms": [["Bi", 0.3333, 0.6667, -2.767], ["Bi", 0.0, 0.0, 1.091], ["Sb", 0.3333, 0.6667, 2.767], ["As", 0.6667, 0.3333, -1.32]], "relaxed_in": "r²SCAN+rVV10"}, "bulk_crystal": {"cell": {"a": 4.195, "c": 25.155}, "sites": [["Bi", "3a", 0, 0, 0], ["Bi", "3a", 0, 0, 0.1831], ["Sb", "3a", 0, 0, 0.3999], ["As", "3a", 0, 0, 0.5743]], "relaxed_in": "r²SCAN+rVV10", "starting_structure": "a calculated one from the Alexandria database"}}, "values": {"exfoliation_energy_meV_per_Å2": 30.7, "exfoliation_energy_meV_per_atom": 117, "exfoliation_energy_from_a_better_stacking_meV_per_Å2": 37.9, "layer_band_gap_eV": 0.19, "layer_gap_is_direct": false, "layer_least_direct_gap_eV": 0.49, "layer_valence_top_at": "a point 0.2 of the way from Γ to K", "layer_conduction_bottom_at": "Γ", "layer_ionisation_energy_eV": [3.68, 4.67], "layer_electron_affinity_eV": [3.49, 4.48], "layer_step_in_vacuum_level_eV": 0.98, "layer_magnetic_order": "none", "layer_thickness_between_outermost_nuclei_Å": 5.53, "layer_strain_when_freed_percent": -0.8, "layer_spacing_in_the_crystal_Å": 8.38, "shortest_contact_between_layers_Å": 3.8}, "ground_state": {"method": "r²SCAN+rVV10", "program": "dft", "energy_above_hull_meV_per_atom": 59, "magnetic_order": "none"}, "notes_on_the_results": {"notes": ["By an estimate from runs of rigid layers, the crystal would gain 7.3 meV/Å² by sliding its layers to another stacking.", "Where the edges lie is less sure than the gap, since other valleys may come close.", "The layer's gap in HSE06 isn't given, since that is set up only for a layer with a gap of its own whose two faces' vacuum levels differ by under 0.5 eV.", "In the DFT code's r²SCAN+rVV10, with no dipole correction, the layer's gap is none, or under 0.05 eV, with spin–orbit coupling and 0.18 eV without. Without the dipole correction, the field of the layer's images can move both these results, so neither can be set against the 0.19 eV that it has with that correction. The coupling may close that gap. The coupling may have inverted the bands, which wasn't tested.", "The gap with spin–orbit coupling isn't given as a value, since its run lacks a dipole correction.", "The shortest contact between the crystal's layers is Bi–Sb, which may be partly a chemical bond, unlike those in the van der Waals crystals of our tests."]}, "run_times": {"this_property": ["r²SCAN+rVV10 single point, 8 runs (4 atoms): from 8 s (36 k-points, cell with vacuum) to 44 s (1,352 k-points) on 4 vCPUs (AMD EPYC), summing to 3.9 min.", "r²SCAN+rVV10 single point (4 atoms, 1,352 k-points): 20 s on 16 vCPUs (AMD EPYC).", "r²SCAN+rVV10 relaxation in a fixed cell, 3 runs (4 atoms, 169 k-points, cell with vacuum, 5 steps): 13 to 15 s each on 4 vCPUs (AMD EPYC), summing to 43 s.", "r²SCAN+rVV10 single point with band energies, 8 runs (4 atoms, 64 k-points, cell with vacuum): from 10 s (bands at 19 k-points) to 20 s (bands at 72 k-points) on 4 vCPUs (AMD EPYC), summing to 1.8 min.", "r²SCAN+rVV10+SOC single point with band energies (4 atoms, 36 k-points, bands at 10 k-points, cell with vacuum): 17 s on 4 vCPUs (AMD EPYC).", "Together these used 32 vCPU-minutes."]}}